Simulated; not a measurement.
{"film": "amorphous In–Ga–Zn oxide (In:Ga:Zn = 1:3:6)", "defect": "one added H", "method": "Plane-wave PAW DFT in VASP 6.6.1, with the potentials In_d, Ga_d_GW, Zn, O and H, at 450 eV, in a periodic amorphous cell of about 72 metal atoms, made self-consistent at the one k-point (¼, ¼, ¼). Each run begins with a rough one in PBEsol, which in a charged cell gives a BRMIX warning, as it starts from neutral atoms. Every run is a single point at a structure that r²SCAN relaxed in our DFT code, in a cell that a learned potential had quenched. A defect's structure is a minimum from a search about one site. It needn't be the lowest there, nor its charge the stable one. The cell has one defect for about 100 O, and a uniform background cancels any charge. Its O are matched to the perfect film's by the least movement, which also names any vacant site, and a distance from the defect is from the nearest of that site and its H. r²SCAN and LAK are meta-GGAs, and HSE06 is a screened hybrid. A quadrupole coupling, as NMR sees it, is C_Q = eQV_zz/h, where V_zz is the largest principal value in size of the electric field gradient at the nucleus, with the atoms at rest and no spin. η is that tensor's asymmetry, from 0 to 1, and near 1 the sign of C_Q means little. Q is 2.85783 for ²H, −25.58 for ¹⁷O, 772 for ¹¹⁵In, 107 for ⁷¹Ga and 122 for ⁶⁷Zn, in mb (Pyykkö, Mol. Phys. 116, 1328, 2018), the last good to 8%. The cores are frozen, so their polarisation is left out. The atoms described are any H, any hydroxyl's O, the nearest metal to any H on metal and, where electrons are trapped, the nearby metal or pair of metals whose spheres gain most s electrons in r²SCAN. Beside an H, those must also match the metals that hold the electrons in our DFT code. If that leaves no O or no metal, the most changed one is added, which is that within 4 Å whose 1s level the defect moves most, up or down. In, Ga and Zn count as bonded to O within 2.65, 2.35 and 2.5 Å, and to H within 2.45, 2.2 and 2.25, and H to O within 1.3.", "film's_making": "The film is modelled by 8 cubic, periodic and stoichiometric cells of 154 atoms, with no surface and no hydrogen of their own. A learned potential cooled each from a melt, at 10 K/ps from 1,900 to 700 K, at no pressure. r²SCAN relaxed the cells to zero pressure, though a cube keeps a shear stress of about 1 GPa, and aged them: it put a vacancy (neutral, and +2) or a proton at each O, or a hydride beside each metal atom, relaxed, undid that and relaxed again, and kept any form that was over 0.04 eV lower with no O–O or metal–metal bond. A wider search can still find lower ones. A sputtered or ALD film isn't made so, and its structure may differ.", "known_errors": "Against PySCF's r²SCAN with all electrons in 11 small molecules, the gradients at In, Ga and Zn were on average 10 to 12% too small with the usual potentials, and 2 to 4% with semicore ones, which free the next s and p shells. With either they were about 4% too small at O, and 3% too large at H. In four cells of amorphous InGaZnO₄, semicore potentials raised In's by 10%, Ga's by 9% and Zn's by 4%. No value here is corrected for that. In five defects' cells with the usual potentials, a cutoff of 600 eV or four k-points moved an element's in r²SCAN by under 1% on average. No larger cell was tried, and no second code has repeated a film.", "lab_check": "Against seven measured couplings of Zn, Ga and O in crystalline oxides and hydroxides, r²SCAN's median miss was 20%, which misses our bar of 15%, LAK's 20% and HSE06's 18%. r²SCAN's were 20 to 26% too small at three Ga, 43% at the one Zn, and up to 17% too large at three O. With semicore potentials, which we tried afterwards, its median miss was 18%. We found none at In or H, or in a film.", "series": "Quadrupole couplings: added H atoms in amorphous In–Ga–Zn oxide (In:Ga:Zn = 1:3:6)", "cell": {"name": "cell 3, site 112", "atoms_with_no_defect": "In7 Ga21 Zn42 O84", "side_Å": 12.53, "film's_density_g/cm³": 5.44}, "charge": "−1", "hydrogen_is": "a hydroxyl", "atoms_within_4_Å_of_the_defect_or_described_below,_by_their_numbers_in_this_cell,_xyz_in_Å": "H 154: 0.00 0.00 0.00; O 121: -0.77 0.39 0.46; O 79: 1.43 -0.26 -0.99; Zn 68: -2.32 -0.74 0.35; Zn 31: -0.12 0.80 2.37; Zn 33: 2.44 0.88 0.17; O 85: -0.76 0.43 -2.64; Zn 54: -0.75 -1.49 -2.24; O 102: 1.46 1.81 1.57; Zn 30: -1.92 1.71 -1.56; Ga 22: 0.97 1.12 -2.65; Zn 44: 0.61 2.98 0.13; O 112: -1.92 -2.34 -0.88; Ga 25: 2.08 -1.89 -1.48; O 114: 1.84 2.28 -1.38; Zn 66: -0.22 -1.46 3.08; O 123: -1.12 3.18 -0.60; O 86: -3.33 0.54 -0.72; O 109: 0.78 -2.61 -2.54; O 122: 2.20 -3.07 0.00; O 77: 1.60 -2.24 2.69", "about_this_form": ["In r²SCAN this form's highest filled level lies over the conduction edge or within 0.3 eV of it, so in a larger cell the band may take its electrons.", "Its H is bonded as at charge +1, and metals nearby trap the two further electrons. Except in Ga-rich films with no In, such forms nearly always lie over their site's form at +1 in HSE06, even with the Fermi level at the conduction edge."], "nuclei": [{"nucleus": "²H of atom 154", "is": "a hydroxyl's H", "neighbours_(and_how_many_O_each_metal_has)": "nearest O at 0.982 and 1.76 Å; its O has Zn at 1.92 Å (4 O), Zn at 2.05 Å (3 O)", "C_Q_MHz": {"r²SCAN": 0.237, "LAK": 0.236, "HSE06": 0.238}, "η": {"r²SCAN": 0.07, "LAK": 0.07, "HSE06": 0.07}}, {"nucleus": "¹⁷O of atom 121", "is": "a hydroxyl's O", "neighbours_(and_how_many_O_each_metal_has)": "Zn at 1.92 Å (4 O), Zn at 2.05 Å (3 O); H at 0.982 Å", "from_the_defect_Å": 0.98, "in_the_perfect_film": "Zn at 1.83 Å (3 O), Zn at 1.84 Å (3 O), Zn at 1.89 Å (4 O)", "moved_from_there_Å": 1.13, "in_the_perfect_film_in_r²SCAN": {"C_Q_MHz": 5.01, "η": 0.23}, "C_Q_MHz": {"r²SCAN": -5.18, "LAK": -5.5, "HSE06": -5.35}, "η": {"r²SCAN": 0.69, "LAK": 0.62, "HSE06": 0.74}}, {"nucleus": "⁶⁷Zn of atom 66", "is": "a metal with a share of the trapped electrons", "neighbours": "O at 2.02, 2.03 and 2.22 Å; nearest metal Zn at 2.36 Å", "from_the_defect_Å": 3.41, "in_the_perfect_film": "O at 1.84, 1.87 and 1.92 Å; nearest metal Zn at 2.88 Å", "moved_from_there_Å": 0.92, "s_electrons_gained_in_r²SCAN": 0.08, "in_the_perfect_film_in_r²SCAN": {"C_Q_MHz": 57.6, "η": 0.17}, "C_Q_MHz": {"r²SCAN": -24.0, "LAK": -24.5, "HSE06": -26.2}, "η": {"r²SCAN": 0.71, "LAK": 0.71, "HSE06": 0.67}}], "other_atoms_within_4_Å": {"columns": "the atom (and its neighbours), its distance from the defect in Å, C_Q in MHz in the perfect film in r²SCAN, the same here in r²SCAN, LAK and HSE06, and η here in r²SCAN", "rows": ["O 79 (Ga2Zn) 1.76 4.59 3.51 3.27 3.66 0.24", "Zn 68 (4 O) 2.47 15.1 -20.1 -20.3 -21.0 0.61", "Zn 31 (3 O) 2.50 56.7 18.2 18.6 19.3 0.56", "Zn 33 (4 O) 2.60 31.7 31.7 32.4 32.3 0.37", "O 85 (GaZn3) 2.78 2.51 2.71 2.57 2.82 0.91", "Zn 54 (4 O) 2.79 33.9 33.7 34.3 34.0 0.26", "O 102 (InZn3) 2.80 3.05 -1.91 -1.78 -2.09 0.96", "Zn 30 (4 O) 3.00 -15.8 -16.6 -16.9 -17.4 0.70", "Ga 22 (5 O) 3.04 -6.5 -11.2 -11.4 -11.6 0.95", "Zn 44 (4 O) 3.05 25.3 -22.7 -22.9 -23.8 0.78", "O 112 (GaZn3) 3.15 2.57 2.74 2.57 2.85 0.93", "Ga 25 (4 O) 3.18 14.3 12.5 12.6 13.1 0.19", "O 114 (Ga2Zn2) 3.24 3.79 4.21 4.02 4.33 0.36", "O 123 (GaZn2) 3.43 5.25 5.58 5.21 5.74 0.20", "O 86 (Zn4) 3.45 -1.80 -2.47 -2.38 -2.50 0.27", "O 109 (GaZn2) 3.73 5.31 5.29 4.92 5.46 0.12", "O 122 (Ga3) 3.78 5.63 5.75 5.40 5.96 0.35", "O 77 (GaZn2) 3.85 3.82 3.22 3.01 3.41 0.99"]}, "run_times": ["r²SCAN ground state, with core levels and field gradients, in VASP, 2 runs (154 to 155 atoms): 355 to 495 s each on 16 vCPUs (AMD EPYC, Intel Xeon).", "LAK ground state, with core levels and field gradients, in VASP (155 atoms): 555 s on 16 vCPUs (AMD EPYC).", "HSE06 ground state, with core levels and field gradients, in VASP (155 atoms): 1,889 s on 16 vCPUs (AMD EPYC)."]}